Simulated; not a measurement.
{"formula": "SrMnCoP2", "space_group": "I-4m2", "property": "plasma frequency and Fermi velocity", "method": {"name": "r²SCAN", "program": "The DFT code and BoltzTraP2 26.3.1", "known_error": "In our tests on 28 metals, its plasma frequencies missed the measured ones by 13% in the median and were mostly too high, most of all in the magnets Fe and FeSn, at 1.7 and 2.6 times the measured."}, "notes": ["BoltzTraP2 interpolated the bands from 210 irreducible k-points. The sums over the Fermi surface are at 300 K, without spin–orbit coupling. The plasma frequency is Drude's, unscreened. All electrons are taken to have one mean free path λ, which isn't calculated. Correlations that make electrons heavier are left out.", "These are the figures of the magnetic order that is given, and can change much with that order.", "The remaining notes are on the crystal's structure and ground state.", "r²SCAN puts the magnetic metals Cr, Fe and Co too low in energy beside many of their compounds, so one that has been made can seem unstable, most of all where that element is among its competing phases.", "r²SCAN can give a metal moments that are too large, or that the real one lacks, and can choose the wrong order."], "values": {"plasma_frequency_eV": 2.8, "rms_fermi_velocity_1e5_m_per_s": 4.02, "resistivity_times_mean_free_path_1e-16_ohm_m2": 27.5, "lowest_plasma_frequency_eV": 2.76, "highest_plasma_frequency_eV": 2.81, "resistivity_times_mean_free_path_along_best_axis_1e-16_ohm_m2": 27.2, "resistivity_times_mean_free_path_along_worst_axis_1e-16_ohm_m2": 27.7, "spin_polarisation_of_current_percent": 89}, "structure": {"cell": {"a": 3.832, "c": 12.074}, "sites": [["Sr", "2a", 0, 0, 0], ["Mn", "2c", 0, 0.5, 0.25], ["Co", "2d", 0, 0.5, 0.75], ["P", "4e", 0, 0, 0.3548]], "relaxed_in": "r²SCAN", "starting_structure": "a calculated one from the Open Quantum Materials Database"}, "ground_state": {"method": "r²SCAN", "program": "dft", "energy_above_hull_meV_per_atom": 62, "magnetic_order": "ferrimagnetic"}, "notes_on_the_results": {"notes": ["The plasma frequency is 2.81 eV in the ab plane and 2.76 along c, with a root mean square of 2.80.", "The resistivity times λ is 27.7 × 10⁻¹⁶ Ω m² in the ab plane and 27.2 along c, with a harmonic mean of 27.5.", "The mean plasma frequency is 2.72 eV for the majority spin and 0.66 eV for the minority spin, which add in squares. In these sums the two spins have 0.25 and 0.08 states per eV and atom, with root-mean-square velocities of 4.49 and 1.92 × 10⁵ m/s. With one relaxation time, the current's spin polarisation is 89%, in favour of the majority spin."]}, "run_times": {"this_property": ["r²SCAN single point with band energies (5 atoms, 972 k-points, bands at 87 k-points, spin-polarised): 32 s on 4 vCPUs (AMD EPYC).", "r²SCAN single point with band energies, 2 runs (5 atoms, 972 k-points, spin-polarised): 13 s (bands at 210 k-points) and 30 s (bands at 320 k-points) on 16 vCPUs (AMD EPYC).", "BoltzTraP2, band interpolation and Boltzmann transport, 2 runs (5 atoms, 9 bands): 5 s (87 irreducible k-points) and 6 s (210 irreducible k-points) on 4 vCPUs (AMD EPYC).", "Together these used 14 vCPU-minutes."]}}